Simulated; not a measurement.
{"formula": "VOF3", "space_group": "P4_1", "property": "spin–orbit splittings at the band edges", "method": {"name": "r²SCAN with spin–orbit coupling", "program": "dft", "known_error": "In our tests on 11 semiconductors with no atom heavier than tellurium, r²SCAN's split-off energies were typically 5% under the measured ones (in Carrier and Wei, arXiv:cond-mat/0403409), while its gaps are usually too narrow, and its spin splittings have had only one test against measurement (Sakano et al., arXiv:1205.3005)."}, "notes": ["The bands, and so the gap, were made self-consistent with spin–orbit coupling, with no atom moved.", "Coordinates of k are in the reciprocal axes of the conventional cell.", "The remaining notes are on the crystal's structure and ground state.", "In our tests on thirteen oxides of pentavalent V, the gap in r²SCAN was from 13% narrower than the measured one to 30% wider, and more often wider."], "structure": {"cell": {"a": 5.234, "c": 8.991}, "sites": [["V", "4a", 0.0569, 0.3912, 0], ["O", "4a", 0.2, 0.5607, 0.4206], ["F", "4a", 0.074, 0.8394, 0.6526], ["F", "4a", 0.0621, 0.6283, 0.1337], ["F", "4a", 0.2738, 0.5553, 0.8803]], "relaxed_in": "r²SCAN", "starting_structure": "a calculated one from the Materials Project"}, "values": {"r²SCAN_gap_without_the_coupling_eV": 3.53, "r²SCAN_gap_with_the_coupling_eV": 3.53, "valence_top_at": "Γ", "conduction_bottom_at": "near k = (0, 0, 0.08)", "valence_spin_splitting_meV": 0, "valence_spin_splitting_coefficient_α_eV_Å": "under 0.05", "conduction_spin_splitting_meV": 7, "conduction_spin_splitting_coefficient_α_eV_Å": 0.06}, "ground_state": {"method": "r²SCAN", "program": "dft", "energy_above_hull_meV_per_atom": 11, "magnetic_order": "none"}, "notes_on_the_results": {"notes": ["Without the coupling, neither edge is a threefold level that lies clear of the other bands, so no split-off energy is given.", "Spins at the valence edge: the band's two branches lie within 1 meV of each other. Near Γ they have no splitting that is linear in k, or one with a coefficient under 0.05 eV Å. The fit gives about 0.005, which is too small to be resolved here.", "Spins at the conduction edge: the band's two branches lie 7.1 meV apart. The edge lies 0.058 Å⁻¹ from Γ, where time reversal makes them meet, and 1.8 meV lower than the band there. Near Γ they part by 2αk, with a linear coefficient α of 0.06 eV Å along [0 0 1] and next to nothing across it. The spins keep mostly to one axis, along [0 0 1]. Their component along it makes up 100% of their squared length, with each direction of k weighted by its splitting squared. Rashba's pattern makes up 0% of the spins' squared length, with the same weights.", "The remaining notes are on the crystal's structure and ground state.", "The crystal lies 11 meV per atom above another structure of this formula, one from our own calculations in space group P2_1/c."]}, "run_times": {"this_property": ["r²SCAN+SOC single point with band energies (20 atoms, 36 k-points, with a search for the band edges over many further k-points): 68 s on 16 vCPUs (Intel Xeon)."]}}